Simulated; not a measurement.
{"formula": "Cu5Au4Zn2", "space_group": "P2/m", "property": "plasma frequency and Fermi velocity", "method": {"name": "r²SCAN", "program": "The DFT code and BoltzTraP2 26.3.1", "known_error": "In our tests on 28 metals, its plasma frequencies missed the measured ones by 13% in the median and were mostly too high, most of all in the magnets Fe and FeSn, at 1.7 and 2.6 times the measured."}, "notes": ["BoltzTraP2 interpolated the bands from 2656 irreducible k-points. The sums over the Fermi surface are at 300 K, without spin–orbit coupling. The plasma frequency is Drude's, unscreened. All electrons are taken to have one mean free path λ, which isn't calculated. Correlations that make electrons heavier are left out."], "structure": {"cell": {"a": 6.593, "b": 2.78, "c": 8.643, "beta": 93.88}, "sites": [["Cu", "1a", 0, 0, 0], ["Cu", "2m", 0.0613, 0, 0.2895], ["Cu", "2m", 0.2988, 0, 0.8362], ["Au", "2n", 0.2158, 0.5, 0.564], ["Au", "2n", 0.3227, 0.5, 0.1036], ["Zn", "2m", 0.4341, 0, 0.3576]], "relaxed_in": "r²SCAN", "starting_structure": "a calculated one from the Alexandria database"}, "values": {"plasma_frequency_eV": 6.53, "rms_fermi_velocity_1e5_m_per_s": 9.13, "resistivity_times_mean_free_path_1e-16_ohm_m2": 11.2, "lowest_plasma_frequency_eV": 6.28, "highest_plasma_frequency_eV": 6.9, "resistivity_times_mean_free_path_along_best_axis_1e-16_ohm_m2": 10.4, "resistivity_times_mean_free_path_along_worst_axis_1e-16_ohm_m2": 12.7}, "ground_state": {"method": "r²SCAN", "program": "dft", "energy_above_hull_meV_per_atom": 81, "magnetic_order": "none"}, "notes_on_the_results": {"notes": ["The plasma frequency is 6.90 eV at 3° from c, 6.40 along b and 6.28 at 3° from the normal to the bc plane, with a root mean square of 6.53. On their own k-mesh, these sums have 0.28 states per eV and atom at the Fermi level.", "The resistivity times λ is 10.4 × 10⁻¹⁶ Ω m² along b, 10.9 at 6° from c and 12.7 at 6° from the normal to the bc plane, with a harmonic mean of 11.2."]}, "run_times": {"this_property": ["r²SCAN single point with band energies, 11 runs (11 atoms, 280 k-points): from 11 s (bands at 132 k-points) to 38 s (bands at 664 k-points) on 16 vCPUs, summing to 4.1 min.", "BoltzTraP2, band interpolation and Boltzmann transport, 4 runs (11 atoms, 8 bands): from 15 s (950 irreducible k-points) to 51 s (2,656 irreducible k-points) on 4 vCPUs (AMD EPYC), summing to 1.7 min.", "Together these used 73 vCPU-minutes."]}}